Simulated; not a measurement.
{"formula": "RhSiTe", "space_group": "P2_1/c", "property": "surface energy and band edges", "of": {"face": "(1 0 0)", "termination": "Te, with Rh at 0.74 Å beneath it as cut"}, "method": {"name": "r²SCAN on a slab, with HSE06 for the band edges that are marked so", "program": "dft", "known_error": "In our tests on ten faces, ionisation energies were on average 0.4 eV off in HSE06 and 0.8 in r²SCAN, and up to 1.1 and 1.7 too low (MgO), and seven faces' affinities 0.3 and 0.4 eV off on average, and up to 0.9 and 1.2; the surface energy is untested."}, "notes": ["The band edges are the crystal's own, and leave out the face's states in the gap.", "The cut breaks 10.0 Rh–Te (2.70 Å) bonds per nm², for the two new faces together.", "The slab is bare and stoichiometric. A learned potential (PET-OMat) chose its cut and starting positions, from which r²SCAN relaxed it, with its middle held. A reconstruction may have been missed.", "The values leave out spin–orbit coupling."], "caution": "The crystal's structure or ground state is in some doubt; see the notes after the results.", "structure": {"cell": {"a": 6.38, "b": 6.286, "c": 6.354, "beta": 114.82}, "sites": [["Rh", "4e", 0.2111, 0.0149, 0.2091], ["Si", "4e", 0.142, 0.1475, 0.8341], ["Te", "4e", 0.3395, 0.6193, 0.147]], "relaxed_in": "r²SCAN", "starting_structure": "a calculated one from the Alexandria database", "slab": {"atoms": 36, "thickness_A": 17.4, "surface_cell": {"a": 6.29, "b": 6.35, "gamma": 90.0}}}, "values": {"surface_energy_J_per_m2": 0.66, "ionisation_energy_eV": 5.23, "electron_affinity_eV": 4.55, "ionisation_energy_hse06_eV": 5.4, "electron_affinity_hse06_eV": 4.41, "gap_at_face_eV": 0.55, "empty_surface_states_below_conduction_bottom_eV": 0.12, "tensile_surface_stress_averaged_over_directions_N_per_m": 2.6, "outer_atoms_move_out_from_slab_middle_A": {"Te": 0.15}}, "ground_state": {"method": "r²SCAN", "program": "dft", "energy_above_hull_meV_per_atom": 18, "magnetic_order": "none"}, "notes_on_the_results": {"notes": ["The band edges in HSE06 rest on its gap for the crystal, of 0.98 eV. In our tests on eight semiconductors of Ru or Ir, HSE06's gaps were 0.3 eV wider than measured on average, and r²SCAN's were the nearer in six.", "The remaining notes are on the crystal's structure and ground state.", "Another structure of this formula, one built by analogy in space group Pbca, lies 8 meV per atom below the crystal.", "Without spin–orbit coupling, a narrow gap in r²SCAN of a compound of Sb, Te, Hg or Tl can be too wide as well as too narrow."]}, "run_times": {"this_property": ["The learned potential PET-OMat, first guess at the structure, which DFT may not use (12 atoms): 7 s on 4 vCPUs (AMD EPYC).", "The learned potential PET-OMat, screening and relaxations of candidate slabs, 3 runs (at most 128 atoms): from 36 s (1 face) to 2.6 min (13 faces) on 16 vCPUs (Intel Xeon), summing to 4.0 min.", "r²SCAN relaxation in a fixed cell, 7 runs (cell with vacuum): from 20 s (24 atoms, 16 k-points, 5 steps) to 67 s (36 atoms, 36 k-points, 5 steps) on 16 vCPUs (AMD EPYC), summing to 4.0 min.", "r²SCAN single point, 8 runs: from 11 s (24 atoms, 25 k-points, cell with vacuum) to 82 s (36 atoms, 81 k-points, cell with vacuum) on 16 vCPUs (AMD EPYC), summing to 4.2 min.", "r²SCAN single point, 4 runs: from 16 s (12 atoms, 150 k-points) to 26 s (24 atoms, 9 k-points, cell with vacuum) on 4 vCPUs (Intel Xeon), summing to 79 s.", "r²SCAN single point with band energies, 2 runs (36 atoms, 25 k-points, cell with vacuum): 38 s (bands at 16 k-points) and 55 s (bands at 20 k-points) on 16 vCPUs (AMD EPYC).", "r²SCAN single point with band energies, 2 runs (12 atoms, bands at 1 k-point): 13 s (72 k-points) and 15 s (96 k-points) on 4 vCPUs.", "HSE06 single point with band energies (12 atoms, 72 k-points, bands at 8 k-points): 42 s on 16 vCPUs (AMD EPYC).", "HSE06 single point (12 atoms, 72 k-points): 75 s on 16 vCPUs (AMD EPYC).", "HSE06 single point, 3 runs (24 atoms, cell with vacuum): from 49 s (9 k-points) to 3.0 min (16 k-points) on 16 vCPUs (AMD EPYC), summing to 5.4 min.", "Together these used 5.8 vCPU-hours.", "These runs were for 3 cuts of its faces together."]}}